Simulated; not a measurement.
{"formula": "KAg2IrF8", "space_group": "P2/m", "property": "orbital make-up of the electronic states", "method": {"name": "r²SCAN, with Löwdin's projections of the states", "program": "our DFT code", "known_error": "In our tests on 61 crystals, our DFT code and VASP agreed within 0.05 eV on a centre and 1 point on a share nine times in ten, but another choice of orbitals often changes a share by 10 to 60% of itself, and typically moves a centre by 0.1 eV, or by 0.3 for an early metal's d and 0.7 for a metal's p."}, "notes": ["Our DFT code projects the states on free atoms' orbitals, made orthogonal by Löwdin's method, and our own script averages over energy, so counts and shares are approximate.", "A shell's centre is the mean energy of the middle 80% of its filled states, over all its element's atoms, and its marks are the means around their 10% and 90% points. Its count includes its share of the bonds, so a formally empty shell has one too.", "What a shell has below the lowest energy that is counted, as in the 2s bands of N, O and F, is left out, so its count can be short.", "Energies are from the Fermi level, and states are counted down to −12 eV, or −17 for K 3p. A shell may have gaps between its marks, so its centre is a mean and needn't be a level. Weight in a distant band can pull a mark far out, and the centre too.", "Densities of states are of both spins, and are converged to about 5%, except beside narrow peaks and in dips. Those at the Fermi level are averaged over about 0.1 eV, so beside a steep edge they take in its tail.", "The empty d shell of K isn't projected on, though those of Ca, Sr and Ba are. So the other atoms' figures take in part of that weight, and can read up to about a fifth higher than they would beside one of those three.", "The rest of the states lies in shells that aren't named, such as most elements' outer s, or in no orbital, as between the atoms. Most metals' empty p shells aren't projected on, so their neighbours' counts and shares take in part of that weight.", "These states are calculated without spin–orbit coupling, which would split Ir 5d.", "The remaining notes are on the crystal's structure and ground state.", "Without a U, r²SCAN can turn an insulating oxide or halide with moments into a metal.", "The magnetic orders were compared without spin–orbit coupling, which is strong on Ir, and can change which is lowest.", "r²SCAN can give a metal moments that are too large, or that the real one lacks, and can choose the wrong order."], "values": {"filled_shells": {"K 3p": {"electrons_per_atom": 6.0, "centre_eV": -11.29, "lower_mark_eV": -11.4, "upper_mark_eV": -11.1}, "Ag 4d": {"electrons_per_atom": 9.7, "centre_eV": -1.97, "lower_mark_eV": -4.1, "upper_mark_eV": -1.0}, "Ir 5d": {"electrons_per_atom": 6.4, "centre_eV": -3.56, "lower_mark_eV": -7.3, "upper_mark_eV": -0.3}, "F 2p": {"electrons_per_atom": 5.6, "centre_eV": -4.35, "lower_mark_eV": -6.7, "upper_mark_eV": -1.8}}, "states_at_the_fermi_level_per_eV_per_atom": 0.13, "mean_states_per_eV_per_atom_in_ranges_from_the_fermi_level": {"−1.5 to 0 eV": 0.73, "−0.3 to 0 eV": 0.39, "0 to 0.3 eV": 0.18, "0 to 1.5 eV": 0.11}, "shares_at_the_fermi_level_percent": {"Ag 4d": 39, "F 2p": 34, "Ir 5d": 25, "the rest": 2}, "states_at_the_fermi_level_per_eV_per_atom_of_its_element": {"Ag 4d": 0.31, "Ir 5d": 0.39, "F 2p": 0.066}}, "structure": {"cell": {"a": 4.544, "b": 7.393, "c": 5.38, "beta": 98.87}, "sites": [["K", "1a", 0, 0, 0], ["Ag", "2l", 0.5, 0.2437, 0.5], ["Ir", "1b", 0, 0.5, 0], ["F", "2m", 0.4766, 0, 0.7318], ["F", "2n", 0.3827, 0.5, 0.2324], ["F", "4o", 0.0946, 0.3127, 0.7779]], "relaxed_in": "r²SCAN", "starting_structure": "a calculated one from the Alexandria database"}, "ground_state": {"method": "r²SCAN", "program": "our DFT code", "energy_above_hull_meV_per_atom": 51, "magnetic_order": "ferromagnetic"}, "notes_on_the_results": {"notes": ["Within 1.5 eV of the Fermi level the density of states, per eV and atom and averaged over about 0.1 eV, is highest (1.36) at the lower end of that range. Within 1.5 eV of the Fermi level it is lowest (0.000) at the upper end of that range.", "The remaining notes are on the crystal's structure and ground state.", "Spin–orbit coupling takes the ground state's density of states at the Fermi level from 0.13 to 0.29 per eV per atom."]}, "run_times": {"this_property": ["Our DFT code, r²SCAN single point with density of states (12 atoms, 280 k-points, 1,755-point k-mesh for the density of states, spin-polarised): 7.0 min on 16 vCPUs (Intel Xeon)."]}}